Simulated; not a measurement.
{"formula": "Ca3Ga2N4", "space_group": "C2/c", "property": "point defect", "of": {"defect": "interstitial N"}, "method": {"name": "HSE06 supercell at one k-point, with the atoms held where r²SCAN left them after a search in PBEsol, and corrected for its size", "program": "VASP 6.6.1, with our DFT code for the band gap and the permittivities, and pydefect 0.10.1 for the correction", "known_error": "This sort of defect wasn't checked systematically, but donors' levels deeper than 0.1 eV were 0.3 eV from measured ones on average, and anion vacancies' 0.5 eV."}, "notes": ["Charges from +3 to −3 were calculated, in a supercell of 72 atoms whose images lie 10.0 Å apart. There, at one mean-value k-point, away from Γ, VASP relaxed 24 defect structures with PBEsol, and then, with r²SCAN, the best at each charge that the defect held. A relaxation stops, often at its first step in the second functional, once it is predicted to gain under 4 meV more in the first or 8 meV in the second, and that gain is counted. One that runs out of steps may have up to 50 meV left. The size correction (after Kumagai and Oba) uses a static permittivity of 16 to 23 by axis.", "Each charge's spin was chosen in PBEsol, at a k-point that splits degenerate levels, so a higher one may be the true one. Only its likeliest places were calculated, so a lower one may have been missed. Only the nearest neighbours are listed, so longer bonds may be left out.", "The remaining notes are on the crystal's structure and ground state.", "The gap in r²SCAN is typically 20 to 30% too narrow, by our tests."], "caution": "Some of these results are doubtful; see the notes after them.", "values": {"host_band_gap_eV": 3.18, "stable_charges": null, "transition_levels": [{"charges": "+3/+2", "above_valence_band_eV": null, "below_conduction_band_eV": null}, {"charges": "+2/+1", "above_valence_band_eV": null, "below_conduction_band_eV": null}, {"charges": "+1/0", "above_valence_band_eV": null, "below_conduction_band_eV": null}, {"charges": "0/-1", "above_valence_band_eV": null, "below_conduction_band_eV": null}]}, "structure": {"cell": {"a": 10.628, "b": 8.321, "c": 5.553, "beta": 91.19}, "sites": [["Ca", "4e", 0, 0.1016, 0.25], ["Ca", "8f", 0.1163, 0.3647, 0.5449], ["Ga", "8f", 0.203, 0.1192, 0.9054], ["N", "8f", 0.1178, 0.325, 0.0185], ["N", "8f", 0.158, 0.0812, 0.568]], "relaxed_in": "r²SCAN", "starting_structure": "a measured one from the Crystallography Open Database"}, "ground_state": {"method": "r²SCAN", "program": "our DFT code", "energy_above_hull_meV_per_atom": 0, "magnetic_order": "none"}, "notes_on_the_results": {"notes": ["VASP then ran HSE06 on seven of the defect's structures and on the perfect cell, with the atoms held. Those are the states that were stable in r²SCAN or might become so, and the hybrid hasn't tested any other charge. The valence-band top is the perfect cell's highest level, moved by r²SCAN's step from its k-point to the true top, and the gap of 3.2 eV is HSE06's by our DFT code.", "The study in r²SCAN has these doubts. A separate search, for the crystal's doping limits, found this defect lower, with a formation energy at the valence-band top of 1.83 eV at a charge of +1. So which charges are stable isn't settled, nor is any level or energy that this undercuts. The hybrid ran only on its structures, so a level beside a charge of +2, +1 and 0 isn't settled here either.", "As the Fermi level rises through the gap, the defect's charge seems to go from +3 to +2, then +1, then 0, then −1. (+3/+2) isn't settled, and came out 0.20 eV above the valence-band top and 2.98 eV below the conduction-band bottom. (+2/+1) isn't settled, and came out 0.43 eV above the valence-band top and 2.75 eV below the conduction-band bottom. (+1/0) isn't settled, and came out 0.44 eV above the valence-band top and 2.74 eV below the conduction-band bottom. (0/−1) isn't settled, and came out 2.10 eV above the valence-band top and 1.08 eV below the conduction-band bottom.", "Counting from the valence-band top, the study from r²SCAN's energies, in the same gap, has (+2/0) at 0.49 eV; (0/−1) at 2.10 eV. Not all of that study's levels are settled.", "At a charge of −1, it has 1 N at 1.43 Å, and one N atom has moved 0.8 Å away from it. At a charge of 0, with one unpaired electron and 82% of the atoms' spin on two N, it has 1 N at 1.38 Å. At a charge of +1, it has 1 N at 1.27 Å. At a charge of +2, with one unpaired electron and 71% of the atoms' spin on two N, it has 1 N at 1.21 Å. At a charge of +3, it has 2 N at 1.35 Å.", "At a charge of +2, HSE06 leaves a force of 1.6 eV/Å, net of any in the perfect cell, on an atom, so that state might gain up to some tenths of an eV by relaxing.", "That near the valence-band top, and at so high a charge, (+3/+2) may not lie in the gap at all, given the error of the correction for the cell's size. The search stops at a charge of +3, though the defect has more electrons to lose. So a level may be missing where the Fermi level is low. Not every starting structure settled in the search for a distortion that traps a hole at a charge of −1, so a lower state at a charge of 0 may have been missed.", "HSE06 often makes so wide a gap too narrow, by a few tenths of an eV or, in the widest, by over 2 eV, so levels may lie further from one edge or both than is given, and one just inside the true gap may be missed."]}, "run_times": {"this_property": ["Our DFT code, r²SCAN single point (18 atoms, 36 k-points): 9 s on 4 vCPUs (AMD EPYC).", "Our DFT code, HSE06 single point (18 atoms, 36 k-points): 60 s on 16 vCPUs (AMD EPYC).", "Our DFT code, r²SCAN single point with band energies (18 atoms, 90 k-points, bands at 4 k-points): 18 s on 4 vCPUs (AMD EPYC).", "Our DFT code, r²SCAN DFPT Γ-point phonons, permittivity and Born charges with their ground state (18 atoms, 72 k-points, further k-points of its own for the field's response): 47 s on 16 vCPUs (AMD EPYC).", "pydefect, finite-size charge corrections, 39 runs: 2 to 5 s each on 4 vCPUs, summing to 93 s.", "Its runs, timed or not, include those on the perfect crystal, and the semilocal search for the defect's structures."]}}